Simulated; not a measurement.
{"formula": "Ca2RuP4", "space_group": "Pbca", "property": "Bader charges", "method": {"name": "r²SCAN, with Bader's analysis of the density", "program": "our DFT code", "known_error": "In our tests on over 100 crystals, our DFT code's and VASP's mean charges of an element differed by 0.01 e in the median, and by about 0.3 e at most, in perchlorates, where our DFT code's match a calculation with all the electrons."}, "notes": ["Sites are numbered by element in the order of the structure's list, and are given only where an element's atoms differ by 0.05 e or more.", "A Bader charge is not an oxidation state: in a salt it's usually smaller, and in an alloy it also counts how the atoms share the space.", "Our own script averages the atoms' charges, and gives any maximum of the density on a bond between two like atoms of a non-metal or metalloid to those atoms."], "caution": "The crystal's structure or ground state is in some doubt; see the notes after the results.", "structure": {"cell": {"a": 5.973, "b": 5.978, "c": 15.155}, "sites": [["Ca", "8c", 0.0044, 0.2192, 0.3368], ["Ru", "4a", 0, 0, 0], ["P", "8c", 0.0041, 0.2208, 0.1434], ["P", "8c", 0.1338, 0.1322, 0.5197]], "relaxed_in": "r²SCAN", "starting_structure": "a calculated one from the Alexandria database"}, "values": {"mean_charges_e": {"Ca": 1.44, "Ru": 0.02, "P": -0.72}, "charges_of_unlike_sites_e": {"P1": -1.17, "P2": -0.27}, "mean_basin_volumes_Å3": {"Ca": 13.7, "Ru": 16.3, "P": 22.9}}, "ground_state": {"method": "r²SCAN", "program": "our DFT code", "energy_above_hull_meV_per_atom": 67, "magnetic_order": "none"}, "notes_on_the_results": {"notes": ["The remaining notes are on the crystal's structure and ground state.", "In r²SCAN, a gap as narrow as this crystal's is often half the real one, or less."]}, "run_times": {"this_property": ["Our DFT code, r²SCAN single point with Bader charges (28 atoms, 80 k-points): 16 s on 16 vCPUs (AMD EPYC)."]}}